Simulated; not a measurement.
{"series": "The ions of IrO2Brₙ, in the gas", "what_changes": "the number of Br ligands, n", "about": "These values are gathered from the members' own records, and the series may have further members that aren't given here. A pair of members is compared in the methods that have both. The methods disagree on it if two put it in opposite orders, each by more than any stated margin, and it's otherwise too close to tell if one is within that margin. Signs are counted likewise. A percentage is null where the mean size is within the margin. Agreement between methods doesn't show that they're right.", "quantities": [{"quantity": "the vertical ionisation energy, in eV", "methods_and_checks": ["Single points in PySCF, in a triple-zeta basis with diffuse functions (quadruple zeta for CCSD(T)), on ωB97X-D3(BJ) structures, with a shared spin–orbit shift and, unless the value is vertical, zero-point energy. A member may never have been made. The check that follows covers only the members that are marked as within it. On 24 measured vertical ionisation energies of transition metals' compounds (d⁰ and d¹⁰ halides and oxides, metallocenes and two carbonyls), ωB97M-V is off by a mean of 0.22 eV (2.3%), which passes the limit of 5% that was set beforehand, as do its trends."], "members": [{"member": "IrO2", "note": "ωB97M-V is 0.41 eV from CCSD(T) for this value, so the main value is unsure.", "ωB97M-V": 11.0, "PBE0-D3(BJ)": 11.0, "r²SCAN-D4": 11.02, "B2GP-PLYP-D3(BJ)": 10.49, "CCSD(T)": 10.59}, {"member": "IrO2Br", "ωB97M-V": 10.43, "PBE0-D3(BJ)": 10.22, "r²SCAN-D4": 9.97, "B2GP-PLYP-D3(BJ)": 10.08, "CCSD(T)": 10.2}, {"member": "IrO2Br2", "note": "ωB97M-V is 0.63 eV from CCSD(T) for this value, so the main value is unsure. CCSD(T) is unsure, since its triples move it by 0.63 eV for this value. Its own record has more doubts.", "ωB97M-V": 9.87, "PBE0-D3(BJ)": 9.66, "r²SCAN-D4": 9.32, "B2GP-PLYP-D3(BJ)": 8.69, "CCSD(T)": 9.24}], "agreement": {"margin": 0.05, "all methods": {"on_each_member's_sign": {"agree": 3, "disagree": 0}, "on_each_pair's_order": {"agree": 3, "disagree": 0}}, "PBE0-D3(BJ) against ωB97M-V": {"on_each_member's_sign": {"agree": 3, "disagree": 0}, "on_each_pair's_order": {"agree": 3, "disagree": 0}, "mean_difference": -0.14, "mean_absolute_difference_as_percent_of_the_mean_size": 1.3, "mean_absolute_difference_in_changes_between_members_as_percent_of_their_mean_size": 18.6}, "r²SCAN-D4 against ωB97M-V": {"on_each_member's_sign": {"agree": 3, "disagree": 0}, "on_each_pair's_order": {"agree": 3, "disagree": 0}, "mean_difference": -0.33, "mean_absolute_difference_as_percent_of_the_mean_size": 3.3, "mean_absolute_difference_in_changes_between_members_as_percent_of_their_mean_size": 50.4}, "B2GP-PLYP-D3(BJ) against ωB97M-V": {"on_each_member's_sign": {"agree": 3, "disagree": 0}, "on_each_pair's_order": {"agree": 3, "disagree": 0}, "mean_difference": -0.68, "mean_absolute_difference_as_percent_of_the_mean_size": 6.5, "mean_absolute_difference_in_changes_between_members_as_percent_of_their_mean_size": 73.5}, "CCSD(T) against ωB97M-V": {"on_each_member's_sign": {"agree": 3, "disagree": 0}, "on_each_pair's_order": {"agree": 3, "disagree": 0}, "mean_difference": -0.423, "mean_absolute_difference_as_percent_of_the_mean_size": 4.1, "mean_absolute_difference_in_changes_between_members_as_percent_of_their_mean_size": 35.4}}}, {"quantity": "the adiabatic ionisation energy, in eV", "methods_and_checks": ["Single points in PySCF, in a triple-zeta basis with diffuse functions (quadruple zeta for CCSD(T)), on ωB97X-D3(BJ) structures, with a shared spin–orbit shift and, unless the value is vertical, zero-point energy. A member may never have been made. Each ion has the lowest form that any start reached. Other isomers weren't searched for, and may lie lower. The check that follows covers only the members that are marked as within it. On 23 measured adiabatic ionisation energies of transition metals' compounds (small oxides, carbonyls, Cp compounds and three monofluorides), ωB97M-V is off by a mean of 0.22 eV (2.9%), which passes the limit of 5% that was set beforehand, as do its trends."], "members": [{"member": "IrO2", "ωB97M-V": 10.64, "PBE0-D3(BJ)": 10.57, "r²SCAN-D4": 10.39, "B2GP-PLYP-D3(BJ)": 10.21, "CCSD(T)": 10.35}, {"member": "IrO2Br", "ωB97M-V": 10.27, "PBE0-D3(BJ)": 10.07, "r²SCAN-D4": 9.83, "B2GP-PLYP-D3(BJ)": 10.06, "CCSD(T)": 10.14}, {"member": "IrO2Br2", "note": "ωB97M-V is 0.39 eV from CCSD(T) for this value, so the main value is unsure. In the reference determinant of B2GP-PLYP-D3(BJ), IrO2Br2 is a mixture of spins (⟨S²⟩ is 0.98, against 0.75 for a pure doublet), which makes B2GP-PLYP-D3(BJ) less sure.", "ωB97M-V": 9.67, "PBE0-D3(BJ)": 9.52, "r²SCAN-D4": 9.33, "B2GP-PLYP-D3(BJ)": 8.78, "CCSD(T)": 9.27}], "agreement": {"margin": 0.05, "all methods": {"on_each_member's_sign": {"agree": 3, "disagree": 0}, "on_each_pair's_order": {"agree": 3, "disagree": 0}}, "PBE0-D3(BJ) against ωB97M-V": {"on_each_member's_sign": {"agree": 3, "disagree": 0}, "on_each_pair's_order": {"agree": 3, "disagree": 0}, "mean_difference": -0.14, "mean_absolute_difference_as_percent_of_the_mean_size": 1.4, "mean_absolute_difference_in_changes_between_members_as_percent_of_their_mean_size": 13.4}, "r²SCAN-D4 against ωB97M-V": {"on_each_member's_sign": {"agree": 3, "disagree": 0}, "on_each_pair's_order": {"agree": 3, "disagree": 0}, "mean_difference": -0.343, "mean_absolute_difference_as_percent_of_the_mean_size": 3.4, "mean_absolute_difference_in_changes_between_members_as_percent_of_their_mean_size": 19.6}, "B2GP-PLYP-D3(BJ) against ωB97M-V": {"on_each_member's_sign": {"agree": 3, "disagree": 0}, "on_each_pair's_order": {"agree": 3, "disagree": 0}, "mean_difference": -0.51, "mean_absolute_difference_as_percent_of_the_mean_size": 5.0, "mean_absolute_difference_in_changes_between_members_as_percent_of_their_mean_size": 70.1}, "CCSD(T) against ωB97M-V": {"on_each_member's_sign": {"agree": 3, "disagree": 0}, "on_each_pair's_order": {"agree": 3, "disagree": 0}, "mean_difference": -0.273, "mean_absolute_difference_as_percent_of_the_mean_size": 2.7, "mean_absolute_difference_in_changes_between_members_as_percent_of_their_mean_size": 27.8}}}, {"quantity": "the adiabatic electron affinity, in eV", "methods_and_checks": ["Single points in PySCF, in a triple-zeta basis with diffuse functions (quadruple zeta for CCSD(T)), on ωB97X-D3(BJ) structures, with a shared spin–orbit shift and, unless the value is vertical, zero-point energy. A member may never have been made. Each ion has the lowest form that any start reached. Other isomers weren't searched for, and may lie lower. The check that follows covers only the members that are marked as within it. On 36 measured adiabatic electron affinities of transition metals' compounds (mostly oxides and carbonyls, with only two halides), ωB97M-V is off by a mean of 0.20 eV (9.8%), which passes the limit of 12% that was set beforehand, as do its trends."], "members": [{"member": "IrO2", "ωB97M-V": 3.5, "PBE0-D3(BJ)": 3.46, "r²SCAN-D4": 3.51, "B2GP-PLYP-D3(BJ)": 3.44, "CCSD(T)": 3.59}, {"member": "IrO2Br", "ωB97M-V": 2.74, "PBE0-D3(BJ)": 2.63, "r²SCAN-D4": 2.52, "B2GP-PLYP-D3(BJ)": 2.34, "CCSD(T)": 2.48}, {"member": "IrO2Br2", "note": "ωB97M-V is 0.36 eV from CCSD(T) for this value, so the main value is unsure. In the reference determinant of B2GP-PLYP-D3(BJ), IrO2Br2 is a mixture of spins (⟨S²⟩ is 0.98, against 0.75 for a pure doublet), which makes B2GP-PLYP-D3(BJ) less sure.", "ωB97M-V": 4.23, "PBE0-D3(BJ)": 4.02, "r²SCAN-D4": 3.89, "B2GP-PLYP-D3(BJ)": 4.72, "CCSD(T)": 4.59}], "agreement": {"margin": 0.05, "all methods": {"on_each_member's_sign": {"agree": 3, "disagree": 0}, "on_each_pair's_order": {"agree": 3, "disagree": 0}}, "PBE0-D3(BJ) against ωB97M-V": {"on_each_member's_sign": {"agree": 3, "disagree": 0}, "on_each_pair's_order": {"agree": 3, "disagree": 0}, "mean_difference": -0.12, "mean_absolute_difference_as_percent_of_the_mean_size": 3.4, "mean_absolute_difference_in_changes_between_members_as_percent_of_their_mean_size": 11.4}, "r²SCAN-D4 against ωB97M-V": {"on_each_member's_sign": {"agree": 3, "disagree": 0}, "on_each_pair's_order": {"agree": 3, "disagree": 0}, "mean_difference": -0.183, "mean_absolute_difference_as_percent_of_the_mean_size": 5.4, "mean_absolute_difference_in_changes_between_members_as_percent_of_their_mean_size": 23.5}, "B2GP-PLYP-D3(BJ) against ωB97M-V": {"on_each_member's_sign": {"agree": 3, "disagree": 0}, "on_each_pair's_order": {"agree": 3, "disagree": 0}, "mean_difference": 0.01, "mean_absolute_difference_as_percent_of_the_mean_size": 9.1, "mean_absolute_difference_in_changes_between_members_as_percent_of_their_mean_size": 59.7}, "CCSD(T) against ωB97M-V": {"on_each_member's_sign": {"agree": 3, "disagree": 0}, "on_each_pair's_order": {"agree": 3, "disagree": 0}, "mean_difference": 0.0633, "mean_absolute_difference_as_percent_of_the_mean_size": 6.8, "mean_absolute_difference_in_changes_between_members_as_percent_of_their_mean_size": 41.6}}}, {"quantity": "the peak of the total cross section for ionisation by electrons, in Å²", "methods_and_checks": ["The binary-encounter-Bethe (BEB) model, on PySCF's Hartree–Fock orbitals with its threshold moved to DFT's ionisation energy, or on G₀W₀'s levels from ωB97X-D3(BJ). Both have core potentials beyond Ne. On 1 measured peak cross section of a transition metal's compound, BEB on Hartree–Fock's levels is off by 0.30 Å² (2.0%), but that is too few to judge."], "members": [{"member": "IrO2", "BEB on Hartree–Fock's levels": 7.16, "BEB on G₀W₀'s levels": 8.47}, {"member": "IrO2Br", "BEB on Hartree–Fock's levels": 10.1, "BEB on G₀W₀'s levels": 12.0}, {"member": "IrO2Br2", "note": "In the reference determinant of B2GP-PLYP-D3(BJ), IrO2Br2 is a mixture of spins (⟨S²⟩ is 0.98, against 0.75 for a pure doublet), which makes B2GP-PLYP-D3(BJ) less sure.", "BEB on Hartree–Fock's levels": 13.9, "BEB on G₀W₀'s levels": 16.0}], "agreement": {"BEB on G₀W₀'s levels against BEB on Hartree–Fock's levels": {"on_each_member's_sign": {"agree": 3, "disagree": 0}, "on_each_pair's_order": {"agree": 3, "disagree": 0}, "mean_difference": 1.77, "mean_absolute_difference_as_percent_of_the_mean_size": 17.0, "mean_absolute_difference_in_changes_between_members_as_percent_of_their_mean_size": 11.7}}}, {"quantity": "the mean static electronic polarisability, in Å³", "methods_and_checks": ["ωB97M-V without its VV10 term, in PySCF, with all electrons in x2c-TZVPPall and diffuse functions. The polarisability is the electronic part alone, from the dipole in small static fields. The check that follows covers only the members that are marked as within it. On 16 measured polarisabilities (of hydrides, halides, three metallocenes and OsO4), ωB97M-V is off by a mean of 0.31 Å³ (3.6%), which passes the limit of 6% that was set beforehand, as do its trends."], "members": [{"member": "IrO2", "ωB97M-V": 6.06}, {"member": "IrO2Br", "ωB97M-V": 9.38}, {"member": "IrO2Br2", "note": "In the reference determinant of B2GP-PLYP-D3(BJ), IrO2Br2 is a mixture of spins (⟨S²⟩ is 0.98, against 0.75 for a pure doublet), which makes B2GP-PLYP-D3(BJ) less sure.", "ωB97M-V": 13.2}]}]}